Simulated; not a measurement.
{"formula": "Mn2P2O7", "space_group": "C2/m", "property": "relaxed structure and ground state", "method": {"name": "r²SCAN+D4", "program": "dft", "in_general": "The crystal is relaxed with density functional theory in a plane-wave PAW code, using r²SCAN+D4, with spin. That is r²SCAN, a meta-GGA functional, with the D4 correction for dispersion forces. DFT starts from a learned potential's guess (PET-MAD or PET-OMat) where that lies near the starting structure, and from the starting structure too where the guess goes far. A few collinear magnetic orders are tried wherever a moment survives, and the relaxation keeps the starting symmetry unless such an order lowers it. All this is at 0 K, for perfectly ordered crystals, without zero-point energy, spin–orbit coupling or a Hubbard U. D4 adds an attraction between pairs of atoms, whose strength goes by their elements, their numbers of neighbours and their estimated charges, and a term for triples. For many elements the pairs' strength can change abruptly with the number of neighbours, which put steps of up to 40 meV per atom in the energies of their measured crystals as we scaled the cells. Such steps turned up with Be, Na, Mg, K, Ca, Cr, Mn, Fe, Co, Ni, Rb, Sr, Tc, Ru, Pd, In, Sn, Cs, Ba, Eu, Re, Os, Tl and Pb, though seldom with some of them. Smaller ones, of up to about 7 meV per atom, also turned up with some of the other elements, most often Mo and W."}, "notes": ["The dispersion term of r²SCAN+D4 can change abruptly with an atom's number of neighbours. As we scaled measured crystals' cells, this put steps of up to 36 meV per atom in the energies of some with Mn. We didn't check this crystal or its elements' references for such a step. One could make its cell and energy wrong."], "structure": {"cell": {"a": 6.619, "b": 8.539, "c": 4.531, "beta": 102.69}, "sites": [["Mn", "4g", 0, 0.308, 0], ["P", "4i", 0.2173, 0, 0.409], ["O", "2c", 0, 0, 0.5], ["O", "4i", 0.3744, 0, 0.7092], ["O", "8j", 0.2265, 0.1481, 0.2251]], "relaxed_in": "r²SCAN+D4", "starting_structure": "a calculated one from the Materials Project", "before_relaxation": {"space_group": "C2/m", "cell": {"a": 6.617, "b": 8.546, "c": 4.537, "beta": 102.53}, "sites": [["Mn", "4g", 0, 0.3089, 0], ["P", "4i", 0.2167, 0, 0.4089], ["O", "2c", 0, 0, 0.5], ["O", "4i", 0.3733, 0, 0.7079], ["O", "8j", 0.2259, 0.1477, 0.2252]]}}, "values": {"volume_Å3_per_atom": 11.36, "density_g_per_cm3": 3.77, "formation_energy_eV_per_atom": -2.389, "band_gap_eV": 3.56, "least_direct_gap_eV": 3.56, "magnetic_order": "antiferromagnetic", "net_spin_moment_μB_per_formula_unit": 0.0, "largest_atomic_spin_moment_μB": 4.21}, "notes_on_the_results": {"notes": ["Relaxed Mn₂P₂O₇: space group C2/m, 11 atoms in the primitive cell, 11.36 Å³ per atom, 3.77 g/cm³", "Neighbours: Mn has 6 O (2 at 2.12, 2 at 2.15 and 2 at 2.30 Å). P has 4 O (3 at 1.52 and 1 at 1.58 Å). O1 has 2 P at 1.58 Å (180° apart). O2 has 1 P at 1.52 Å and 2 Mn at 2.15 Å. O3 has 1 P at 1.52 Å and 2 Mn at 2.12 and 2.30 Å. The shortest Mn–Mn distance is 3.28 Å.", "Formation energy: −2.389 eV per atom, from antiferromagnetic δ-Mn (space group Im-3m, not its usual form), black P (space group Cmce; measured enthalpies start from red P or else from white P, which lies higher) and O₂ molecules.", "Magnetism: antiferromagnetic, with no net moment. Spins are opposed in all of the Mn–Mn pairs at 3.28 Å and in none at 3.45 Å. The spins form alternating (011) layers, 2.0 Å apart. The moments within atomic spheres, whose radii are about 0.4 of each atom's shortest bond and so grow with it, are Mn ±4.21, O3 ±0.04 μB.", "This is the lowest state found from 12 collinear starts. On the structure relaxed from parallel spins, rougher runs with fewer k-points give the states these energies in meV per Mn, by the share of Mn–Mn pairs that are opposed: this order (all at 3.28 Å, none at 3.45 Å and none at 4.53 Å), −5.1; none at 3.28 Å, none at 3.45 Å and all at 4.53 Å, −3.5; all at 3.28 Å, all at 3.45 Å and all at 4.53 Å, −3.5; none at 3.28 Å, half at 3.45 Å and all at 4.53 Å, −3.0; parallel, 0. With the full k-points, and relaxed only where that promised a gain, this state lies 5.1 meV per Mn below parallel spins. This order promised next to none, so its structure is the one to which the parallel start relaxed. The list leaves out further states, from −2.4 up.", "Band gap (r²SCAN+D4): 3.56 eV, direct. That is in the zone of the magnetic cell, which is twice as large as the crystal's primitive cell and folds its bands."]}, "run_times": {"this_calculation": ["r²SCAN+D4 single point, 10 runs (spin-polarised): from 6 s (11 atoms, 80 k-points) to 13 s (22 atoms, 24 k-points, light settings) on 4 vCPUs, summing to 98 s.", "r²SCAN+D4 single point, 6 runs (spin-polarised): from 3 s (22 atoms, 32 k-points, light settings) to 16 s (22 atoms, 162 k-points) on 16 vCPUs, summing to 50 s.", "r²SCAN+D4 relaxation (11 atoms, 80 k-points, spin-polarised, 7 steps): 6 s on 16 vCPUs (AMD EPYC).", "r²SCAN+D4 single point with band energies, 2 runs (22 atoms, 162 k-points, spin-polarised): 12 s (bands at 38 k-points) and 20 s (bands at 101 k-points) on 16 vCPUs (AMD EPYC).", "Together these used 30 vCPU-minutes."]}}